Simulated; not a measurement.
{"fragment": "CNCNC", "formula": "C3N2", "face": "Ni(111)", "about": "Part of a network of reactions for the thermal atomic layer deposition of Ni on itself. The slab was cut from the crystal at rev-vdW-DF2's lattice (a = 3.497 Å), and is 6.1 Å thick, with its lowest 50% of atoms held. It's a magnet in rev-vdW-DF2, with up to 0.7 μB on an atom, and the learned potentials that proposed its structures take no spin. In rev-vdW-DF2's tests of this slab with Cl, CO and an adatom, a finer k-mesh than the energies' moved an energy of adsorption by up to 0.01 eV (0.8%), a wider cell (where the site was the same) by 0.007 eV (0.4%), and more held layers by 0.01 eV (0.6%), where the percentages are of those energies' mean size. r²SCAN+rVV10 makes the clean slab a stronger magnet than rev-vdW-DF2 does (0.81 μB an atom against 0.65), and can stand apart on it: counted from CH₄ and H₂, it puts a C atom 0.48 eV higher, against at most 0.13 on the pure metals without spin.", "method": "Plane-wave PAW DFT. rev-vdW-DF2 made the structures and vibrations, from starts that learned potentials proposed, and r²SCAN+rVV10, optB88-vdW and RPBE are single points on those structures. optB88-vdW is close kin to rev-vdW-DF2, so their agreement shows little, and RPBE has no dispersion, so it binds large fragments too weakly. A star marks what is adsorbed. Each fragment is alone in its cell on a clean face, where a film that grows is crowded and rough. Energies are electronic, with no zero-point energy unless they say so. The slab is Ni64, with its lowest 32 atoms held, in a cell of 0.85 nm² by 22.5 Å, with a dipole correction. Its k-mesh is 2×2 shifted for structures and 3×3 shifted for energies, which are extrapolated from a Gaussian smearing of 0.2 eV. Each energy had a search for lower electronic states. rev-vdW-DF2's also tested for a magnet, and the other methods have spin only where it found one. Free molecules and solids were relaxed in rev-vdW-DF2 too, in cells and meshes of their own, and each method has one cutoff for them and the slab. Atoms count as bonded within 1.22 times the sum of their covalent radii plus 0.1 Å, and hollows of different stacking aren't told apart. Wavenumbers are with the slab held still, so by the reduced mass the stretch of a bond to one of its atoms is too low, by up to about half where that atom is much the lighter.", "search": "The learned potential PET-MAD relaxed 112 starts, which were made by docking it at random sites. It then tried 96 changes to the lowest. Another learned potential relaxed 144 more starts. DFT relaxed 4 of the proposed structures.", "known_errors": ["Against 9 binding energies of H, O and small molecules on Ru, Rh and Ir, derived from measurements, the mean absolute error was 0.33 eV (29% of the mean size) in rev-vdW-DF2, 0.49 (43%) in r²SCAN+rVV10, 0.33 (29%) in optB88-vdW and 0.29 (25%) in RPBE. In rev-vdW-DF2, all of them were too strong. RPBE's error is mostly that of NH₃ and two alkanes, which it binds too weakly or not at all. In rev-vdW-DF2, 7 differences between them of over 0.2 eV (0.61 on average) were 25% off, and 100% had the right sign. So rev-vdW-DF2 missed our pass mark (0.2 eV and 25%, with differences under 50% off and 85% right in sign). Trends between faces are barely tested. No measured case had a halogen, a precursor or a large ligand, or was on Mo or a compound.", "No measured case had B, Si, P, a bare cluster or a C–C scission, and the error in an energy of formation grows with each atom.", "A random 75 early fragments were searched again, about three times as hard and from another seed. In rev-vdW-DF2 that found a state over 0.1 eV lower (3% of a mean formation energy) in 6 of them, by at most 0.8 eV. The larger ones among them had had about 50 to 65 starts on PET-MAD, where later ones have 112."], "first_starts_that_became_something_else_on_PET-MAD": {"CNC* + CN*": 1, "CNCCN*": 1}, "formation_energy_eV": {"reaction": "3 CH4(g) + 2 NH3(g) → CNCNC* + 9 H2(g)", "rev-vdW-DF2": 6.74, "r²SCAN+rVV10": 7.6, "optB88-vdW": 6.77, "RPBE": 8.45, "range": "1.71 eV, 23% of their mean size (0.86 eV without RPBE)", "signs": "agree"}, "in_rev-vdW-DF2": {"bonded": "C to 3 Ni (×3); N to 1 Ni (×2)", "bonds_to_the_slab_Å": {"C1–Ni(s)": [1.87, 1.89, 1.93], "N2–Ni(s)": [2.2], "C3–Ni(s)": [1.9, 2.22, 2.23], "N4–Ni(s)": [2.2], "C5–Ni(s)": [1.86, 1.9, 1.93]}, "own_bonds_Å": {"C1–N2": 1.32, "N2–C3": 1.39, "C3–N4": 1.39, "N4–C5": 1.32}, "bader_charge_e": -1.15, "bader_charges_e": {"C1": 0.18, "N2": -1.05, "C3": 0.59, "N4": -1.05, "C5": 0.18}, "work_function_eV": {"clean": 5.33, "with_it": 5.68}, "d_band_centre_of_the_bonded_atoms_when_clean_eV": -1.46, "moment_of_the_cell_μB": {"clean": 41.45, "with_it": 38.14}, "largest_move_of_a_slab_atom_Å": 0.27, "wavenumbers_cm-1": "179 217 243 329 354 381 417 454 462 479 599 909 1048 1229 1268", "poses_and_their_eV_above_it_on_the_structures_mesh": [["C to 3 Ni (×3); N to 1 Ni (×2)", 0.0], ["C to 3 Ni (×3); N to 1 Ni (×2)", 0.1], ["C to 3 Ni (×2); C to 2 Ni", 0.24], ["C to 3 Ni (×2); C to 1 Ni", 0.27]], "structure_Å": "C1 0.00 0.00 1.29; N2 -0.69 0.83 2.04; C3 -0.98 2.07 1.48; N4 -1.90 2.94 2.04; C5 -2.27 3.95 1.29; Ni(s) 0.04 -1.59 0.26; Ni(s) -1.31 0.49 -0.04; Ni(s) 1.31 0.51 0.05; Ni(s) -2.52 2.57 -0.04; Ni(s) 0.06 2.67 0.01; Ni(s) -3.63 4.78 0.27; Ni(s) -1.19 4.83 0.06"}, "run_times": ["a search for a fragment's poses with the learned potential PET-MAD (69 atoms): 548 s on 16 vCPUs (AMD EPYC).", "relaxations with a learned potential, and not DFT (69 atoms): 17 s on one shared H100.", "rev-vdW-DF2 relaxation of a slab, 5 runs (64 to 69 atoms): 78 to 296 s each on 16 vCPUs (AMD EPYC, Intel Xeon).", "rev-vdW-DF2 single point on a slab, with a search for lower electronic states, 3 runs (64 to 69 atoms): 145 to 268 s each on 16 vCPUs (AMD EPYC, Intel Xeon).", "r²SCAN+rVV10 single point on a slab, with a search for lower electronic states, 2 runs (64 to 69 atoms): 534 to 550 s each on 16 vCPUs (AMD EPYC, Intel Xeon).", "optB88-vdW single point on a slab, with a search for lower electronic states, 2 runs (64 to 69 atoms): 158 to 301 s each on 16 vCPUs (AMD EPYC).", "RPBE single point on a slab, with a search for lower electronic states, 2 runs (64 to 69 atoms): 251 to 316 s each on 16 vCPUs (Intel Xeon).", "rev-vdW-DF2 force constants of an adsorbate by finite differences in the DFT code (69 atoms): 615 s on 16 vCPUs (AMD EPYC)."]}